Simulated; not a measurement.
{"material": "amorphous SiO₂/largely crystalline HfO₂ with an oxide layer of 50% Gd and 50% Ho", "family": "dipole layers between amorphous silica and largely crystalline hafnia", "design": {"dopant": "Ho", "codopant": "Gd", "share": 50}, "added_cations_1e14_per_cm2": {"Gd": 3.63, "Ho": 3.63}, "method": "Learned potentials made this structure. NEP89 quenched the two films, and PET-MAD relaxed them, and then, with every mass set to 25 u, melted the middle of the stack at 5000 K, held it at 3200 K for 4.5 ps, cooled it to 1400 K in 9 ps and then to 100 K, and relaxed it. r²SCAN in VASP at 420 eV (PAW, Γ point, dipole correction) then relaxed it for up to 12 steps, towards 0.12 eV/Å. Atoms tagged 0 stayed where the potentials put them, and those tagged 2 moved as one body. A threshold shift is the vacuum step of a blank, which is the same stack with a layer of HfO₂, less this stack's. The learned potential is poor for open 4f shells, so it melted Y in place of Gd, and only the DFT relaxation tells the two apart. There Gd is trivalent, with its 4f electrons held in the core, so their levels are left out of the gap. The learned potential is poor for open 4f shells, so it melted Y in place of Ho, and only the DFT relaxation tells the two apart. There Ho is trivalent, with its 4f electrons held in the core, so their levels are left out of the gap. Our DFT code has no PAW file of Eu, Gd or Yb with 4f in the core, so VASP calculated these cells. The undoped ones are our DFT code's.", "check_against_measurements": "This method missed its check: for six elements, differences between mean shifts were 0.32 V off, where 0.25 was allowed and predicting no change gives 0.44. That supports a large change's direction, and not its size. The other quantities are unchecked. Measured with Gd alone, in other stacks: about −0.35 V from a cap of unknown dose, though +0.11 V without the gate's silicon overlayer (Caraveo-Frescas et al., Applied Physics Letters, 2012). No measured shift was compared for Ho.", "limits": "There is no silicon channel, gate metal or fixed charge, and the layer was put at the interface by hand. The potentials have no explicit long-range electrostatics. PET-MAD's energies favour large dipoles more than r²SCAN's do, so it probably exaggerates differences between layers. The slab's free faces can set its gap. The melt's height is fixed by an assumed volume for each oxide, which the added thickness mostly repeats.", "note": "This is one small glass. Its step scatters from glass to glass by 0.6 to 1.2 V, depending on the layer, so only the mean of many is a prediction. A state's shares are of its weight inside VASP's PAW spheres, and another division would give other shares.", "caution": "Some of these results are doubtful; see the notes after them.", "zero_of_the_shifts": "The blank only adds HfO₂ to HfO₂, which should shift nothing, yet its vacuum step lies 0.26 ± 0.05 V from that of the stack with no layer, for an unknown cause. So the zero of these shifts is unsure by about that much, and those from the blank were mostly more negative than the measured ones.", "threshold_shift_of_all_cells_V": {"mean": -0.358, "standard_error": 0.07, "cells": 127, "mean_from_the_stack_with_no_layer": -0.099}, "r2SCAN": {"vacuum_step_hafnia_less_silica_eV": -1.788, "slab_gap_eV": 3.874, "highest_filled_state_shares": {"O": 0.86, "Si": 0.0, "Hf": 0.05, "Gd": 0.02, "Ho": 0.07}, "lowest_empty_state_shares": {"O": 0.15, "Si": 0.0, "Hf": 0.85, "Gd": 0.0, "Ho": 0.0}, "threshold_shift_V": 0.195, "largest_force_left_eV_per_angstrom": 0.619, "dopants": {"Gd": {"effective_coordination_number": 5.08, "oxygen_bond_angstrom": 2.301, "share_of_its_oxygens_on_Si": 0.48, "share_of_its_oxygens_on_Hf": 0.62}, "Ho": {"effective_coordination_number": 5.89, "oxygen_bond_angstrom": 2.291, "share_of_its_oxygens_on_Si": 0.68, "share_of_its_oxygens_on_Hf": 0.26}}, "Si_O_Si_bridges": 40, "oxygens_on_one_Si": 16, "O_O_bonds": 0}, "structure_from_the_learned_potentials": {"cell_angstrom": [10.5, 10.5, 29.0], "elements": "O O O Si O O Si O O Si Si Si O O Si Si O Si O Si O Si Si Si O O Si O Si O O O Si Si O O Si O O Si O O Si O O O O O O O O O O Si O Si Si O O Si O O O O O O O O Si O O O O O O O Hf Hf Hf Hf Hf Hf O Hf O Hf O O O O Hf O Hf O O O Hf O O Hf O O O O O O Hf Hf O O O O Hf Hf O O O O O O O O O O Hf O O O O O Hf Hf Hf Hf O Hf O Hf O O O O O Hf Gd Gd O Gd Ho O Ho O O Ho Gd O O O O Ho O O O O", "tags": "10010000100000111011110111110010001010000100001011110011000110000111010121122221211111121222112222112211111121212121211121222121221122221212122111111111111111111111", "positions_angstrom": [[0.648, 1.508, 12.466], [1.394, 6.51, 7.402], [8.62, 4.161, 5.145], [9.918, 5.689, 10.425], [8.257, 10.079, 8.685], [5.277, 7.773, 5.617], [3.845, 8.242, 6.185], [9.301, 0.424, 6.583], [4.349, 5.942, 9.583], [4.896, 7.31, 8.895], [1.675, 0.043, 8.77], [8.517, 4.153, 8.273], [9.757, 8.275, 7.316], [2.667, 0.768, 7.734], [8.4, 10.02, 10.304], [7.305, 1.099, 12.459], [8.684, 1.18, 13.271], [6.628, 7.547, 6.471], [1.746, 6.56, 11.819], [0.732, 0.147, 11.547], [4.516, 2.304, 10.256], [4.383, 5.564, 11.156], [4.367, 3.67, 6.188], [1.737, 4.97, 11.882], [9.85, 0.054, 10.727], [9.271, 6.134, 11.847], [5.875, 3.061, 10.862], [1.791, 4.347, 13.415], [2.022, 5.938, 6.02], [6.277, 7.185, 8.038], [8.101, 8.718, 11.205], [3.202, 4.806, 6.053], [3.911, 0.792, 6.723], [8.727, 9.536, 7.234], [6.594, 2.859, 9.418], [3.847, 7.892, 7.789], [10.018, 2.159, 13.472], [3.892, 2.138, 5.765], [4.679, 3.568, 7.777], [0.535, 7.675, 8.123], [0.061, 2.708, 6.314], [6.583, 2.565, 12.262], [7.195, 4.681, 5.815], [7.486, 8.92, 6.403], [1.434, 8.998, 8.367], [0.747, 5.16, 5.303], [9.522, 3.676, 13.221], [3.81, 9.864, 5.942], [10.444, 6.947, 9.491], [7.332, 0.607, 10.925], [0.584, 4.568, 10.783], [4.109, 9.518, 12.963], [7.202, 4.192, 7.353], [10.064, 4.243, 5.964], [5.774, 4.63, 11.362], [7.139, 5.02, 16.066], [5.148, 2.332, 8.706], [7.341, 6.294, 5.754], [0.371, 0.977, 8.569], [4.821, 0.041, 14.002], [1.923, 0.144, 10.395], [2.702, 7.331, 5.43], [9.688, 4.899, 7.416], [8.979, 2.593, 8.39], [5.714, 4.137, 5.337], [6.667, 6.487, 16.727], [6.367, 0.072, 13.292], [8.637, 4.913, 9.703], [9.943, 1.676, 7.438], [8.557, 5.139, 15.28], [5.21, 1.019, 7.719], [0.796, 9.336, 12.501], [9.956, 0.861, 23.855], [9.676, 9.752, 20.165], [6.478, 7.26, 19.984], [1.207, 3.254, 21.839], [2.96, 4.672, 22.32], [1.207, 2.009, 23.427], [8.213, 7.254, 23.43], [8.242, 3.542, 19.28], [6.459, 4.673, 22.32], [7.918, 0.288, 19.195], [3.052, 2.551, 19.914], [8.542, 7.768, 19.903], [10.14, 3.614, 17.84], [10.498, 5.598, 18.624], [6.385, 9.896, 20.251], [8.218, 8.503, 21.848], [8.024, 0.553, 17.203], [1.209, 5.782, 22.04], [9.96, 9.918, 22.333], [1.211, 8.503, 21.847], [1.099, 2.843, 19.675], [10.012, 4.298, 20.258], [9.963, 8.55, 23.81], [2.958, 8.552, 23.803], [8.208, 2.007, 23.425], [2.957, 3.304, 23.795], [4.285, 6.782, 18.726], [4.948, 2.974, 19.729], [9.958, 3.303, 23.8], [4.708, 0.533, 22.036], [0.043, 7.455, 19.378], [8.012, 8.796, 18.377], [3.01, 9.573, 20.135], [2.617, 4.076, 16.068], [4.811, 8.593, 19.681], [3.038, 5.43, 17.464], [4.71, 5.786, 22.032], [0.557, 6.975, 14.339], [6.456, 3.303, 23.791], [1.823, 4.758, 19.047], [2.957, 9.92, 22.329], [6.134, 5.852, 18.612], [2.963, 6.109, 23.848], [3.733, 6.658, 16.004], [8.211, 0.53, 22.041], [9.26, 1.823, 19.402], [1.158, 1.061, 18.768], [0.124, 9.713, 17.356], [2.958, 0.863, 23.851], [8.446, 5.852, 18.982], [1.206, 0.531, 22.042], [4.706, 3.26, 21.837], [6.458, 9.921, 22.328], [6.647, 1.984, 19.344], [6.46, 6.11, 23.848], [4.274, 1.536, 14.225], [8.214, 3.254, 21.839], [8.211, 5.783, 22.036], [0.588, 8.16, 16.067], [1.106, 9.49, 19.156], [4.707, 2.009, 23.421], [4.712, 7.256, 23.426], [9.959, 6.108, 23.852], [9.96, 4.669, 22.325], [5.228, 9.16, 17.827], [1.21, 7.255, 23.431], [4.61, 4.304, 18.257], [6.461, 8.552, 23.8], [2.224, 8.392, 17.797], [4.71, 8.508, 21.844], [6.456, 0.863, 23.849], [3.773, 8.529, 16.529], [7.309, 9.056, 16.351], [3.865, 3.653, 14.399], [5.195, 8.329, 10.083], [10.101, 1.347, 17.047], [7.68, 5.038, 13.108], [0.847, 6.179, 16.878], [0.33, 4.693, 15.049], [6.064, 4.46, 14.934], [0.019, 2.182, 15.031], [9.381, 7.976, 13.074], [2.447, 8.003, 13.165], [5.163, 9.638, 15.334], [7.309, 7.166, 13.367], [3.25, 4.441, 11.446], [4.468, 6.694, 12.292], [5.966, 8.39, 12.049], [6.437, 4.436, 20.166], [2.235, 8.978, 15.235], [7.242, 4.139, 17.484], [9.221, 8.665, 15.304]]}, "structure_after_r2SCAN": {"cell_angstrom": [10.5, 10.5, 29.0], "elements": "O O O Si O O Si O O Si Si Si O O Si Si O Si O Si O Si Si Si O O Si O Si O O O Si Si O O Si O O Si O O Si O O O O O O O O O O Si O Si Si O O Si O O O O O O O O Si O O O O O O O Hf Hf Hf Hf Hf Hf O Hf O Hf O O O O Hf O Hf O O O Hf O O Hf O O O O O O Hf Hf O O O O Hf Hf O O O O O O O O O O Hf O O O O O Hf Hf Hf Hf O Hf O Hf O O O O O Hf Gd Gd O Gd Ho O Ho O O Ho Gd O O O O Ho O O O O", "tags": "10010000100000111011110111110010001010000100001011110011000110000111010121122221211111121222112222112211111121212121211121222121221122221212122111111111111111111111", "positions_angstrom": [[0.577, 1.565, 12.33], [1.394, 6.51, 7.402], [8.62, 4.161, 5.145], [9.906, 5.687, 10.37], [8.257, 10.079, 8.685], [5.277, 7.773, 5.617], [3.845, 8.242, 6.185], [9.301, 0.424, 6.583], [4.318, 5.947, 9.582], [4.896, 7.31, 8.895], [1.675, 0.043, 8.77], [8.517, 4.153, 8.273], [9.757, 8.275, 7.316], [2.667, 0.768, 7.734], [8.35, 9.974, 10.286], [7.224, 1.084, 12.48], [8.641, 1.185, 13.208], [6.628, 7.547, 6.471], [1.803, 6.576, 11.702], [0.732, 0.141, 11.517], [4.464, 2.349, 10.231], [4.413, 5.584, 11.158], [4.367, 3.67, 6.188], [1.719, 4.993, 11.795], [9.81, -0.066, 10.76], [9.267, 6.155, 11.783], [5.837, 3.056, 10.854], [1.585, 4.362, 13.294], [2.022, 5.938, 6.02], [6.277, 7.185, 8.038], [8.021, 8.609, 11.054], [3.202, 4.806, 6.053], [3.911, 0.792, 6.723], [8.727, 9.536, 7.234], [6.598, 2.798, 9.434], [3.847, 7.892, 7.789], [9.925, 2.244, 13.281], [3.892, 2.138, 5.765], [4.679, 3.568, 7.777], [0.535, 7.675, 8.123], [0.061, 2.708, 6.314], [6.469, 2.515, 12.256], [7.195, 4.681, 5.815], [7.486, 8.92, 6.403], [1.434, 8.998, 8.367], [0.747, 5.16, 5.303], [9.329, 3.708, 12.977], [3.81, 9.864, 5.942], [10.423, 6.963, 9.478], [7.247, 0.493, 10.976], [0.604, 4.587, 10.667], [4.066, 9.575, 12.769], [7.202, 4.192, 7.353], [10.064, 4.243, 5.964], [5.811, 4.647, 11.29], [6.83, 5.059, 15.77], [5.148, 2.332, 8.706], [7.341, 6.294, 5.754], [0.371, 0.977, 8.569], [4.685, 0.035, 13.908], [1.921, 0.164, 10.38], [2.702, 7.331, 5.43], [9.688, 4.899, 7.416], [8.979, 2.593, 8.39], [5.714, 4.137, 5.337], [6.36, 6.561, 16.328], [6.327, 0.075, 13.402], [8.606, 4.916, 9.694], [9.943, 1.676, 7.438], [8.306, 5.109, 15.091], [5.21, 1.019, 7.719], [0.862, 9.35, 12.475], [9.406, 1.008, 23.448], [9.056, 9.88, 19.732], [5.941, 7.384, 19.656], [0.657, 3.401, 21.432], [2.41, 4.818, 21.914], [0.657, 2.155, 23.02], [7.663, 7.4, 23.024], [7.665, 3.671, 19.054], [5.909, 4.819, 21.913], [7.263, 0.425, 18.58], [2.573, 2.698, 19.363], [7.975, 7.971, 19.497], [10.14, 3.699, 17.487], [10.068, 5.739, 18.356], [5.936, 9.994, 19.874], [7.668, 8.649, 21.441], [7.584, 0.562, 16.63], [0.659, 5.928, 21.633], [9.41, 10.064, 21.926], [0.66, 8.65, 21.44], [0.646, 2.989, 19.215], [9.481, 4.361, 19.857], [9.413, 8.696, 23.403], [2.408, 8.698, 23.396], [7.658, 2.153, 23.018], [2.407, 3.451, 23.389], [4.036, 7.258, 17.955], [4.421, 3.186, 19.301], [9.408, 3.449, 23.394], [4.158, 0.68, 21.63], [-0.512, 7.585, 19.1], [7.358, 8.854, 17.89], [2.452, 9.68, 19.824], [2.295, 4.282, 15.892], [4.319, 8.844, 19.337], [2.551, 5.777, 17.142], [4.16, 5.932, 21.625], [0.44, 7.034, 14.154], [5.906, 3.449, 23.384], [1.437, 5.137, 18.885], [2.406, 10.066, 21.923], [5.745, 6.05, 18.213], [2.413, 6.255, 23.442], [3.145, 6.903, 15.511], [7.66, 0.676, 21.634], [8.574, 1.946, 18.768], [0.568, 1.11, 18.589], [-0.319, 9.744, 17.093], [2.408, 1.01, 23.445], [7.96, 5.993, 18.633], [0.656, 0.678, 21.635], [4.156, 3.406, 21.43], [5.908, 10.067, 21.922], [6.026, 2.099, 18.932], [5.91, 6.256, 23.441], [4.114, 1.503, 14.18], [7.664, 3.401, 21.432], [7.661, 5.929, 21.63], [0.396, 8.278, 15.801], [0.571, 9.516, 18.896], [4.157, 2.156, 23.014], [4.161, 7.402, 23.02], [9.409, 6.254, 23.446], [9.41, 4.816, 21.918], [4.333, 9.895, 17.722], [0.66, 7.401, 23.025], [4.148, 4.686, 17.978], [5.911, 8.698, 23.394], [1.712, 8.322, 17.555], [4.159, 8.654, 21.438], [5.906, 1.009, 23.443], [3.428, 8.727, 16.401], [7.192, 8.943, 15.687], [3.623, 3.646, 14.244], [5.164, 8.35, 10.06], [9.706, 1.393, 16.698], [7.604, 5.174, 12.931], [0.406, 6.271, 16.619], [0.123, 4.717, 14.921], [5.783, 4.509, 14.635], [-0.054, 2.356, 14.822], [9.44, 8.063, 12.812], [2.499, 7.919, 13.201], [4.934, 9.497, 15.17], [7.302, 7.32, 13.355], [3.293, 4.462, 11.555], [4.559, 6.714, 12.283], [5.932, 8.459, 11.98], [5.927, 4.594, 19.808], [1.976, 9.28, 15.115], [6.83, 4.219, 17.209], [9.179, 8.885, 14.869]]}, "notes_on_the_results": {"known_limit": "Where our DFT code holds a lanthanide's 4f shell in the core, it uses pslibrary's PAW files with an added f projector. That projector was set by agreement with VASP, so a repeat in VASP isn't wholly independent. "}, "run_times": ["melt and quench of 2 cells with the learned potential PET-MAD, 64 runs (164 atoms): 2,110 to 5,670 s each on 4 vCPUs (AMD EPYC, Intel Xeon).", "r²SCAN relaxation in VASP, 128 runs (164 atoms): 1,532 to 10,243 s each on 16 vCPUs (AMD EPYC, Intel Xeon).", "HSE06 single point in VASP, 4 runs (164 atoms): 1,679 to 2,540 s each on 16 vCPUs (AMD EPYC, Intel Xeon)."]}